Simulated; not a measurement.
{"formula": "Eu3Rh2B2N3", "space_group": "I4/mmm", "property": "plasma frequency and Fermi velocity", "method": {"name": "r²SCAN", "program": "The DFT code and BoltzTraP2 26.3.1", "known_error": "In our tests on 28 metals, its plasma frequencies missed the measured ones by 13% in the median and were mostly too high, most of all in the magnets Fe and FeSn, at 1.7 and 2.6 times the measured."}, "notes": ["BoltzTraP2 interpolated the bands from 157 irreducible k-points. The sums over the Fermi surface are at 300 K, without spin–orbit coupling. The plasma frequency is Drude's, unscreened. All electrons are taken to have one mean free path λ, which isn't calculated. Correlations that make electrons heavier are left out.", "These are the figures of the magnetic order that is given, and can change much with that order.", "The remaining notes are on the crystal's structure and ground state.", "r²SCAN puts Eu's filled 4f levels too high, which narrows the gap of a compound of divalent Eu or closes it, and its volume can be 5% too small. It also binds trivalent Eu too weakly, by about 0.6 eV for each Eu atom beyond its usual error, in our test against measurement.", "r²SCAN can give a metal moments that are too large, or that the real one lacks, and can choose the wrong order."], "caution": "The crystal's structure or ground state is in some doubt; see the notes after the results.", "values": {"plasma_frequency_eV": 3.39, "rms_fermi_velocity_1e5_m_per_s": 2.54, "resistivity_times_mean_free_path_1e-16_ohm_m2": 15.1, "lowest_plasma_frequency_eV": 1.38, "highest_plasma_frequency_eV": 4.04, "resistivity_times_mean_free_path_along_best_axis_1e-16_ohm_m2": 11.5, "resistivity_times_mean_free_path_along_worst_axis_1e-16_ohm_m2": 40.4, "spin_polarisation_of_current_percent": -27}, "structure": {"cell": {"a": 3.72, "c": 20.344}, "sites": [["Eu", "2a", 0, 0, 0], ["Eu", "4e", 0, 0, 0.379], ["Rh", "4d", 0, 0.5, 0.25], ["B", "4e", 0, 0, 0.1913], ["N", "2b", 0, 0, 0.5], ["N", "4e", 0, 0, 0.1215]], "relaxed_in": "r²SCAN", "starting_structure": "a calculated one, made by putting other elements into a structure from the Materials Project or the Crystallography Open Database and relaxing it with the learned potential PET-OMat"}, "ground_state": {"method": "r²SCAN", "program": "dft", "energy_above_hull_meV_per_atom": 12, "magnetic_order": "ferromagnetic"}, "notes_on_the_results": {"notes": ["The plasma frequency is 4.04 eV in the ab plane and 1.38 along c, with a root mean square of 3.39.", "The resistivity times λ is 11.5 × 10⁻¹⁶ Ω m² in the ab plane and 40.4 along c, with a harmonic mean of 15.1.", "The mean plasma frequency is 2.05 eV for the majority spin and 2.70 eV for the minority spin, which add in squares. In these sums the two spins have 0.89 and 0.07 states per eV and atom, with root-mean-square velocities of 1.60 and 7.42 × 10⁵ m/s. With one relaxation time, the current's spin polarisation is 27%, in favour of the minority spin.", "The remaining notes are on the crystal's structure and ground state.", "Its Eu has a moment of about 6 μB, which marks it as trivalent, or nearly so. The real trivalent ion has no moment in its ground state, since its orbital moment, which is left out here, cancels its spin. r²SCAN also puts its one empty majority-spin 4f level at or just above the Fermi level, which closes any real gap or makes it far too narrow."]}, "run_times": {"this_property": ["r²SCAN single point with band energies, 3 runs (10 atoms, 784 k-points, spin-polarised): from 6.4 min (bands at 157 k-points) to 6.6 min (bands at 320 k-points) on 16 vCPUs (Intel Xeon), summing to 19 min.", "BoltzTraP2, band interpolation and Boltzmann transport, 2 runs (10 atoms, 23 bands): 18 s (157 irreducible k-points) and 20 s (72 irreducible k-points) on 4 vCPUs (AMD EPYC).", "Together these used 5.2 vCPU-hours."]}}